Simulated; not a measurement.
{"formula": "MgAg2Ga", "space_group": "Fm-3m", "property": "surface energy and work function", "of": {"face": "(1 0 0)", "terminations": ["2 Ag, with MgGa at 1.62 Å beneath it as cut", "MgGa, with 2 Ag at 1.62 Å beneath it as cut"]}, "method": {"name": "r²SCAN on a slab", "program": "dft", "known_error": "In our r²SCAN tests, work functions were 0.2 eV too low on average and up to 0.7 (37 faces of 16 crystals), and five elements' mean surface energies within 21% of measurement; compounds' are untested."}, "notes": ["The surface stress is rough: in our test on one face of a metal, it went from 0.8 to 1.9 N/m with the mesh and the thickness.", "The cut breaks 19.1 Ag–Ga (2.80 Å), 19.1 Mg–Ag (2.80 Å), 9.5 Ag–Ag (3.24 Å) and 9.5 Mg–Ga (3.24 Å) bonds per nm², for the two new faces together.", "The slab's two sides differ, so its energy and stress are their means, and any pair of numbers is in the order of the terminations.", "The slab is bare and stoichiometric. A learned potential (PET-OMat) chose its cut and starting positions, from which r²SCAN relaxed it, with its middle held. A reconstruction may have been missed, and no other thickness was tried."], "structure": {"cell": {"a": 6.477}, "sites": [["Mg", "4a", 0, 0, 0], ["Ag", "8c", 0.25, 0.25, 0.25], ["Ga", "4b", 0.5, 0.5, 0.5]], "relaxed_in": "r²SCAN", "starting_structure": "a calculated one from the Open Quantum Materials Database", "slab": {"atoms": 20, "thickness_A": 16.2, "surface_cell": {"a": 4.58, "b": 4.58, "gamma": 90.0}}}, "values": {"mean_surface_energy_J_per_m2": 1.04, "work_function_eV": [4.13, 3.71], "mean_tensile_surface_stress_averaged_over_directions_N_per_m": 1.6, "outer_atoms_move_out_from_slab_middle_A": [{"Ag": -0.08}, {"Mg": 0.03, "Ga": 0.03}]}, "ground_state": {"method": "r²SCAN", "program": "dft", "energy_above_hull_meV_per_atom": 8, "magnetic_order": "none"}, "notes_on_the_results": {"notes": ["Another cut of this face gives 1.02 J/m²."]}, "run_times": {"this_property": ["The learned potential PET-OMat, first guess at the structure, which DFT may not use (4 atoms): 12 s on 4 vCPUs (AMD EPYC).", "The learned potential PET-OMat, screening and relaxations of candidate slabs, 3 runs (at most 112 atoms): from 29 s (1 face) to 3.5 min (8 faces) on 16 vCPUs (AMD EPYC), summing to 4.8 min.", "r²SCAN relaxation in a fixed cell, 5 runs (cell with vacuum): from 16 s (16 atoms, 64 k-points, 5 steps) to 45 s (40 atoms, 32 k-points, 4 steps) on 16 vCPUs (AMD EPYC), summing to 2.4 min.", "r²SCAN single point, 6 runs: from 20 s (20 atoms, 144 k-points, cell with vacuum) to 41 s (32 atoms, 84 k-points, cell with vacuum) on 16 vCPUs (AMD EPYC), summing to 3.0 min.", "r²SCAN single point, 4 runs: from 28 s (4 atoms, 2,592 k-points) to 47 s (4 atoms, 3,132 k-points) on 4 vCPUs, summing to 2.4 min.", "Together these used 2.9 vCPU-hours.", "These runs were for 5 cuts of its faces together."]}}